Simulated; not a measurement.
{"property": "how strain changes a point defect's energies", "host": "zinc-blende CdTe", "formula": "CdTe", "defect": "Os on a site of Cd", "symbol": "Os_Cd", "method": "Plane-wave PAW DFT, in a supercell of 256 sites with one k-point away from Γ, Gaussian smearing of 0.01 eV and no symmetry, at 0 K and without vibrations, dispersion or spin–orbit coupling. Each charge starts from its own lowest site, structure and spin, which a search of many sites, rebonded shapes and random moves had found in r²SCAN and HSE06, without strain. Other low shapes or spins were tried again here, and any that came lower was taken. HSE06 relaxed the atoms to 0.005 eV/Å without strain, and to 0.01 at each strain of the series. DD-r²SCAN and r²SCAN each moved the atoms again, without strain. Each method has its own lattice and elastic constants, and its cutoff's middle is 390 eV in HSE06, 570 eV in DD-r²SCAN and 570 eV in r²SCAN. DD-r²SCAN is a dielectric-dependent global hybrid on r²SCAN, whose 13.3% of exact exchange is the inverse of r²SCAN's optical permittivity. Each relaxed cell was searched for lower electronic states, with an open shell's net spin held. A strained one starts from the unstrained structure and magnetic order, so another form may come lower under strain. Dipoles come from the stress less the perfect supercell's, averaged over the defect's own symmetry. Charged formation energies have Kumagai and Oba's correction, with r²SCAN's static permittivity and its slope in the strain. Their dipoles take the band edge's own slope, in place of the program's estimated offset.", "known_error": "Against measurements, and as a share of their mean size, HSE06 missed the volumes of 12 dopants in Si, Ge, GaAs and diamond by 20% on average, the pressure shifts of 16 levels in Si, Ge, GaAs and InP by 19%, and the traceless dipoles of 6 defects in Si and diamond by 26%, with every clear sign right. Most of those levels' shifts are largely the band's own. No other host was checked, and so no oxide or nitride.", "definitions": "Strain and stress are positive in tension. The conventional cell's a lies along x and its b in the plane of x and y, and tensors are listed as xx, yy, zz, yz, xz and xy. The elastic dipole is minus the formation energy's slope in the strain, with the atoms' chemical potentials fixed. The relaxation volume is that energy's slope in the pressure, where 1 Å³ is 6.24 meV/GPa. It's the crystal's change of volume at a fixed number of sites. An atom's listed neighbours are only its nearest, and may leave out bonds that are over about a tenth longer. A charged defect's values depend on where its electrons go, and have the Fermi level tied to the valence band's top unless they name the conduction band. Where a strain splits either edge, dipoles and slopes take its mean, while the series takes the highest valence state and the lowest conduction one. Under biaxial strain the crystal is a film on the named plane with a free face, and under uniaxial stress a bar along the named direction with free sides, both by linear elasticity. Slopes are for the printed orientation under each equivalent plane or direction. The series takes at each sign the one that lowers the energy most, as if the defect could turn. Each charge is oriented and turned by itself, so the difference of two charges' printed slopes needn't be a level's.", "notes": ["At the charge 0: Another spin lay close in the search, so the spin is uncertain.", "By the search it can also take the charge +2, at which it wasn't strained.", "In HSE06 a first series tipped the charge 0 into a form that is 0.01 eV lower even without strain, and all its values are for that form."], "host_crystal": {"space_group": "F-43m", "a_b_c_Å": {"HSE06": [6.564, 6.564, 6.564], "DD-r²SCAN": [6.542, 6.542, 6.542], "r²SCAN": [6.557, 6.557, 6.557]}, "volume_per_atom_Å3": {"HSE06": 35.35, "DD-r²SCAN": 34.99, "r²SCAN": 35.25}, "bulk_modulus_GPa": {"HSE06": 40, "DD-r²SCAN": 42, "r²SCAN": 40}, "elastic_constants_in_HSE06_GPa": {"C11": 52, "C12": 33, "C44": 20}, "band_gap_eV": {"HSE06": 1.5, "DD-r²SCAN": 1.83, "r²SCAN": 1.17}, "gap_under_pressure_meV_per_GPa": {"HSE06": 86.0, "DD-r²SCAN": 83.1, "r²SCAN": 79.6}, "dipole_to_add_per_unit_charge_for_the_conduction_band_in_HSE06_eV": [3.4, 3.4, 3.4, 0.0, 0.0, 0.0]}, "states": [{"charge": 1, "net_spin_μB": 1, "structure_in_HSE06": {"point_group_within_0.04_Å": "mm2", "in_words": "One Os has 4 Te at 2.58 to 2.60 Å, and lies on a site of Cd, which in the perfect crystal has 4 neighbours at a mean 2.84 Å. The host's other largest moves are Te by 0.34 Å and Te by 0.34 Å. The largest moments, in μB, are 0.65 on Os.", "nearest_atoms_Å": ["Os 0.00 0.00 0.00", "Te 1.57 1.45 -1.45", "Te 1.57 -1.45 1.45", "Te -1.30 -1.59 -1.59", "Te -1.30 1.59 1.59"]}, "Bader_charges_and_volumes_in_HSE06": "Os +0.04 e and 27.1 Å³; the perfect host's Cd +0.63 e and 24.9 Å³; the perfect host's Te -0.63 e and 45.7 Å³", "elastic_dipole_eV": {"HSE06": [-4.6, -2.8, -2.8, 1.9, 0.0, 0.0], "DD-r²SCAN": [-4.7, -2.9, -2.9, 1.9, 0.0, 0.0], "r²SCAN": [-4.6, -2.9, -2.9, 1.8, 0.0, 0.0]}, "relaxation_volume_Å3": {"HSE06": -13.9, "DD-r²SCAN": -13.4, "r²SCAN": -13.9}, "relaxation_volume_with_the_Fermi_level_at_the_conduction_band_Å3": {"HSE06": -0.1, "DD-r²SCAN": -0.1, "r²SCAN": -1.2}, "slopes_of_the_formation_energy": {"meV_per_%_of_biaxial_strain": {"(0 0 1), (0 1 0)": {"HSE06": 38, "DD-r²SCAN": 37, "r²SCAN": 36}, "(1 0 0)": {"HSE06": -4, "DD-r²SCAN": -5, "r²SCAN": -3}}, "meV_per_%_of_strain_under_uniaxial_stress": {"[1 1 0], [1 -1 0], [1 0 -1], [1 0 1]": {"HSE06": 19, "DD-r²SCAN": 18, "r²SCAN": 18}, "[0 1 1]": {"HSE06": -21, "DD-r²SCAN": -22, "r²SCAN": -20}, "[0 1 -1]": {"HSE06": 17, "DD-r²SCAN": 17, "r²SCAN": 16}}}}, {"charge": 0, "net_spin_μB": 2, "structure_in_HSE06": {"point_group_within_0.04_Å": "-42m", "in_words": "One Os has 4 Te at 2.63 Å, and lies on a site of Cd, which in the perfect crystal has 4 neighbours at a mean 2.84 Å. The largest moments, in μB, are 1.42 on Os.", "nearest_atoms_Å": ["Os 0.00 0.00 0.00", "Te -1.57 -1.57 -1.40", "Te 1.57 1.57 -1.40", "Te 1.57 -1.57 1.40", "Te -1.57 1.57 1.40"]}, "Bader_charges_and_volumes_in_HSE06": "Os +0.03 e and 28.2 Å³", "elastic_dipole_eV": {"HSE06": [-3.4, -3.4, -7.1, 0.0, 0.0, 0.0], "DD-r²SCAN": [-3.5, -3.5, -7.3, 0.0, 0.0, 0.0], "r²SCAN": [-3.5, -3.5, -7.0, 0.0, 0.0, 0.0]}, "relaxation_volume_Å3": {"HSE06": -18.8, "DD-r²SCAN": -18.2, "r²SCAN": -18.4}, "slopes_of_the_formation_energy": {"meV_per_%_of_biaxial_strain": {"(0 0 1)": {"HSE06": -23, "DD-r²SCAN": -28, "r²SCAN": -25}, "(0 1 0), (1 0 0)": {"HSE06": 60, "DD-r²SCAN": 61, "r²SCAN": 58}}, "meV_per_%_of_strain_under_uniaxial_stress": {"[1 1 0], [1 -1 0]": {"HSE06": -12, "DD-r²SCAN": -14, "r²SCAN": -12}, "[1 0 -1], [0 1 1], [0 1 -1], [1 0 1]": {"HSE06": 30, "DD-r²SCAN": 30, "r²SCAN": 29}}}}, {"charge": -1, "net_spin_μB": 3, "structure_in_HSE06": {"point_group_within_0.04_Å": "-43m", "in_words": "One Os has 4 Te at 2.66 Å, and lies on a site of Cd, which in the perfect crystal has 4 neighbours at a mean 2.84 Å. The largest moments, in μB, are 2.13 on Os, 0.10 on Te, 0.10 on Te and 0.10 on Te.", "nearest_atoms_Å": ["Os 0.00 0.00 0.00", "Te -1.53 -1.53 -1.53", "Te 1.53 1.53 -1.53", "Te 1.53 -1.53 1.53", "Te -1.53 1.53 1.53"]}, "Bader_charges_and_volumes_in_HSE06": "Os -0.05 e and 29.7 Å³", "elastic_dipole_eV": {"HSE06": [-4.4, -4.4, -4.4, 0.0, 0.0, 0.0], "DD-r²SCAN": [-4.5, -4.5, -4.5, 0.0, 0.0, 0.0], "r²SCAN": [-4.4, -4.4, -4.4, 0.0, 0.0, 0.0]}, "relaxation_volume_Å3": {"HSE06": -17.8, "DD-r²SCAN": -17.4, "r²SCAN": -17.5}, "relaxation_volume_with_the_Fermi_level_at_the_conduction_band_Å3": {"HSE06": -31.5, "DD-r²SCAN": -30.7, "r²SCAN": -30.3}, "slopes_of_the_formation_energy": {"meV_per_%_of_biaxial_strain": {"(0 0 1), (0 1 0), (1 0 0)": {"HSE06": 31, "DD-r²SCAN": 30, "r²SCAN": 29}}, "meV_per_%_of_strain_under_uniaxial_stress": {"[1 1 0], [1 -1 0], [1 0 -1], [0 1 1], [0 1 -1], [1 0 1]": {"HSE06": 15, "DD-r²SCAN": 15, "r²SCAN": 14}}}}], "levels": [{"transition": "(+1/0)", "above_the_valence_band_eV": {"HSE06": 0.88, "DD-r²SCAN": 0.97, "r²SCAN": 0.74}, "growth_of_its_distance_from_the_valence_band_meV_per_GPa": {"HSE06": -30, "DD-r²SCAN": -30, "r²SCAN": -28}, "growth_of_its_distance_from_the_conduction_band_meV_per_GPa": {"HSE06": 116, "DD-r²SCAN": 113, "r²SCAN": 108}}, {"transition": "(0/-1)", "above_the_valence_band_eV": {"HSE06": 1.36, "DD-r²SCAN": 1.43, "r²SCAN": 1.14}, "growth_of_its_distance_from_the_valence_band_meV_per_GPa": {"HSE06": 6, "DD-r²SCAN": 5, "r²SCAN": 6}, "growth_of_its_distance_from_the_conduction_band_meV_per_GPa": {"HSE06": 80, "DD-r²SCAN": 78, "r²SCAN": 74}}], "agreement_of_the_methods": "Each of the defect's volumes and slopes has 3 methods. Of the 19 that aren't close to zero, they agree on every sign, and their range is a median 5% of the largest size. They agree on the order of the charges' volumes.", "series_in_HSE06": {"hydrostatic_pressure": {"volume_change_%": [-1.5, 0.0, 1.5], "pressure_GPa": [0.61, 0.0, -0.57], "band_gap_eV": [1.552, 1.501, 1.45], "charge_+1": {"change_in_formation_energy_meV": [-53, 0, 50], "the_same_at_the_conduction_band_meV": [-1, 0, -1], "mean_distance_from_Os_to_its_4_nearest_Te_Å": [2.582, 2.588, 2.594]}, "charge_0": {"change_in_formation_energy_meV": [-71, 0, 68], "mean_distance_from_Os_to_its_4_nearest_Te_Å": [2.62, 2.628, 2.636]}, "charge_-1": {"change_in_formation_energy_meV": [-67, 0, 64], "mean_distance_from_Os_to_its_4_nearest_Te_Å": [2.646, 2.657, 2.668]}, "(+1/0)_above_the_valence_band_eV": [0.857, 0.876, 0.894], "(0/-1)_above_the_valence_band_eV": [1.359, 1.355, 1.351]}, "biaxial_strain_on_(0 0 1)_unless_another_is_named": {"strain_%": [-2.0, -1.0, 0.0, 1.0, 2.0], "stress_GPa": [-0.88, -0.43, 0.0, 0.41, 0.79], "volume_change_per_unit_strain": 0.7, "band_gap_eV": [1.487, 1.497, 1.501, 1.427, 1.356], "rise_of_the_valence_top_beyond_its_mean_slope_meV": [56, 27, 0, 48, 92], "what_spin–orbit_coupling_would_add_to_that_rise_meV": [2, 1, 0, -23, -43], "charge_+1": {"plane": ["(0 0 1)", "(0 0 1)", null, "(1 0 0)", "(1 0 0)"], "change_in_formation_energy_meV": [-56, -20, 0, 45, 86], "the_same_at_the_conduction_band_meV": [-69, -24, 0, -28, -58], "mean_distance_from_Os_to_its_4_nearest_Te_Å": [2.582, 2.585, 2.588, 2.591, 2.594]}, "charge_0": {"plane": ["(0 1 0)", "(0 1 0)", null, "(0 0 1)", "(0 0 1)"], "change_in_formation_energy_meV": [-122, -61, 0, -22, -41], "mean_distance_from_Os_to_its_4_nearest_Te_Å": [2.62, 2.624, 2.628, 2.632, 2.636]}, "charge_-1": {"change_in_formation_energy_meV": [-118, -58, 0, -18, -30], "mean_distance_from_Os_to_its_4_nearest_Te_Å": [2.648, 2.652, 2.657, 2.662, 2.667]}, "(+1/0)_above_the_valence_band_eV": [0.809, 0.835, 0.876, 0.808, 0.748], "(0/-1)_above_the_valence_band_eV": [1.359, 1.358, 1.355, 1.36, 1.366], "notes": ["At +2%, (0/-1) lies in the conduction band, so the charge -1 isn't stable in the gap there, though the supercell holds it."]}, "uniaxial_stress_along_[1 1 0]_unless_another_is_named": {"strain_%": [-1.0, 0.0, 1.0], "stress_GPa": [-0.42, 0.0, 0.41], "volume_change_per_unit_strain": 0.35, "band_gap_eV": [1.472, 1.501, 1.464], "rise_of_the_valence_top_beyond_its_mean_slope_meV": [40, 0, 24], "what_spin–orbit_coupling_would_add_to_that_rise_meV": [-18, 0, -5], "charge_+1": {"direction": ["[1 1 0]", null, "[0 1 1]"], "change_in_formation_energy_meV": [18, 0, 3], "the_same_at_the_conduction_band_meV": [-11, 0, -33], "mean_distance_from_Os_to_its_4_nearest_Te_Å": [2.587, 2.588, 2.59]}, "charge_0": {"direction": ["[1 0 -1]", null, "[1 1 0]"], "change_in_formation_energy_meV": [-33, 0, -11], "mean_distance_from_Os_to_its_4_nearest_Te_Å": [2.626, 2.628, 2.63]}, "charge_-1": {"change_in_formation_energy_meV": [-55, 0, -9], "mean_distance_from_Os_to_its_4_nearest_Te_Å": [2.655, 2.657, 2.659]}, "(+1/0)_above_the_valence_band_eV": [0.825, 0.876, 0.861], "(0/-1)_above_the_valence_band_eV": [1.333, 1.355, 1.357]}}, "run_times": ["HSE06 relaxation and search for lower states of the perfect supercell, in the DFT code (256 atoms): 171 s on one H100.", "HSE06 relaxation and search for lower states, in the DFT code, 4 runs (256 atoms): 209 to 611 s each on one H100.", "HSE06 relaxations and searches for lower states under strain of the perfect supercell, in the DFT code, 8 runs (256 atoms): 313 to 651 s each on one H100.", "HSE06 relaxations and searches for lower states under strain, in the DFT code, 4 runs (256 atoms): 1,468 to 2,288 s each on one H100.", "r²SCAN relaxation and search for lower states of the perfect supercell, in the DFT code (256 atoms): 602 s on 32 vCPUs (AMD EPYC).", "r²SCAN relaxation, in the DFT code, 2 runs (256 atoms): 1,608 to 2,028 s each on 32 vCPUs (AMD EPYC 9755).", "HSE06 relaxation, in the DFT code, 2 runs (256 atoms): 111 to 137 s each on one H100.", "DD-r²SCAN relaxation and search for lower states of the perfect supercell, in the DFT code (256 atoms): 334 s on one H200.", "DD-r²SCAN relaxation and search for lower states, in the DFT code, 3 runs (256 atoms): 447 to 641 s each on one H100.", "r²SCAN relaxation and search for lower states, in the DFT code, 3 runs (256 atoms): 2,800 to 3,026 s each on 32 vCPUs (AMD EPYC 9755, Intel Xeon 6975P-C)."]}